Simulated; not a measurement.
{"formula": "La6Ge2PS3", "space_group": "C2/m", "property": "orbital make-up of the electronic states", "method": {"name": "r²SCAN+rVV10, with Löwdin's projections of the states", "program": "our DFT code", "known_error": "In our tests on 61 crystals, our DFT code and VASP agreed within 0.05 eV on a centre and 1 point on a share nine times in ten, but another choice of orbitals often changes a share by 10 to 60% of itself, and typically moves a centre by 0.1 eV, or by 0.3 for an early metal's d and 0.7 for a metal's p."}, "notes": ["Our DFT code projects the states on free atoms' orbitals, made orthogonal by Löwdin's method, and our own script averages over energy, so counts and shares are approximate.", "A shell's centre is the mean energy of the middle 80% of its filled states, over all its element's atoms, and its marks are the means around their 10% and 90% points. Its count includes its share of the bonds, so a formally empty shell has one too.", "Energies are from the Fermi level, and states are counted down to −12 eV, or −17 for La 5d, Ge 4s, Ge 4p, P 3p and S 3p. A shell may have gaps between its marks, so its centre is a mean and needn't be a level. Weight in a distant band can pull a mark far out, and the centre too.", "Densities of states are of both spins, and are converged to about 5%, except beside narrow peaks and in dips. Those at the Fermi level are averaged over about 0.1 eV, so beside a steep edge they take in its tail.", "The rest of the states lies in shells that aren't named, such as most elements' outer s, or in no orbital, as between the atoms. Most metals' empty p shells aren't projected on, so their neighbours' counts and shares take in part of that weight.", "The d shell of La is wide enough to take in part of the neighbours' states, so its weight in the filled states and at the Fermi level can be too high.", "The f shell of La is empty in the free atom, so its count is mixed in from other states, and its weight in the filled states and at the Fermi level depends much on the projection."], "values": {"filled_shells": {"La 5d": {"electrons_per_atom": 1.9, "centre_eV": null, "lower_mark_eV": null, "upper_mark_eV": -0.7}, "La 4f": {"electrons_per_atom": 0.2, "centre_eV": -1.97, "lower_mark_eV": -4.6, "upper_mark_eV": -0.5}, "Ge 4s": {"electrons_per_atom": 1.3, "centre_eV": -7.42, "lower_mark_eV": -7.6, "upper_mark_eV": -6.7}, "Ge 4p": {"electrons_per_atom": 3.0, "centre_eV": -1.12, "lower_mark_eV": -1.8, "upper_mark_eV": -0.7}, "P 3p": {"electrons_per_atom": 3.8, "centre_eV": -2.37, "lower_mark_eV": -2.9, "upper_mark_eV": -2.0}, "S 3p": {"electrons_per_atom": 4.6, "centre_eV": -4.08, "lower_mark_eV": -4.5, "upper_mark_eV": -3.4}}, "states_at_the_fermi_level_per_eV_per_atom": 0.22, "mean_states_per_eV_per_atom_in_ranges_from_the_fermi_level": {"−1.5 to 0 eV": 0.67, "−0.3 to 0 eV": 0.2, "0 to 0.3 eV": 0.3, "0 to 1.5 eV": 0.53}, "shares_at_the_fermi_level_percent": {"La 5d": 68, "Ge 4p": 12, "La 4f": 10, "S 3p": 4, "P 3p": 2, "the rest": 4}, "states_at_the_fermi_level_per_eV_per_atom_of_its_element": {"La 5d": 0.3, "La 4f": 0.043, "Ge 4s": 0.001, "Ge 4p": 0.15, "P 3p": 0.046, "S 3p": 0.038}}, "structure": {"cell": {"a": 18.607, "b": 4.292, "c": 8.521, "beta": 102.71}, "sites": [["La", "4i", 0.1654, 0, 0.0826], ["La", "4i", 0.1665, 0, 0.5828], ["La", "4i", 0.4993, 0, 0.754], ["Ge", "4i", 0.3345, 0, 0.6694], ["P", "2a", 0, 0, 0], ["S", "2c", 0, 0, 0.5], ["S", "4i", 0.3341, 0, 0.1664]], "relaxed_in": "r²SCAN+rVV10", "starting_structure": "a calculated one from the Alexandria database"}, "ground_state": {"method": "r²SCAN+rVV10", "program": "our DFT code", "energy_above_hull_meV_per_atom": 17, "magnetic_order": "none"}, "notes_on_the_results": {"notes": ["Part of La 5d lies far down, among the s bands, which pull its lower mark down to −8.0 eV, and can pull its centre too, which comes out at −2.64 eV, so neither is given as a value.", "Within 1.5 eV of the Fermi level the density of states, per eV and atom and averaged over about 0.1 eV, is highest (1.28) at −1.10 eV. It stays above half of that from −1.53 to −0.68 eV, which reaches beyond those 1.5 eV. Within 1.5 eV of the Fermi level it is lowest (0.14) at −0.40 eV."]}, "run_times": {"this_property": ["Our DFT code, r²SCAN+rVV10 single point with density of states (12 atoms, 405 k-points, 2,048-point k-mesh for the density of states): 2.2 min on 16 vCPUs (AMD EPYC)."]}}